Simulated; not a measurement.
{"formula": "MgPt6Al5", "space_group": "C2/m", "property": "plasma frequency and Fermi velocity", "method": {"name": "r²SCAN", "program": "The DFT code and BoltzTraP2 26.3.1", "known_error": "In our tests on 28 metals, its plasma frequencies missed the measured ones by 13% in the median and were mostly too high, most of all in the magnets Fe and FeSn, at 1.7 and 2.6 times the measured."}, "notes": ["BoltzTraP2 interpolated the bands from 6712 irreducible k-points. The sums over the Fermi surface are at 300 K, without spin–orbit coupling. The plasma frequency is Drude's, unscreened. All electrons are taken to have one mean free path λ, which isn't calculated. Correlations that make electrons heavier are left out."], "values": {"plasma_frequency_eV": 6.54, "rms_fermi_velocity_1e5_m_per_s": 9.64, "resistivity_times_mean_free_path_1e-16_ohm_m2": 12.0, "lowest_plasma_frequency_eV": 5.07, "highest_plasma_frequency_eV": 7.54, "resistivity_times_mean_free_path_along_best_axis_1e-16_ohm_m2": 9.09, "resistivity_times_mean_free_path_along_worst_axis_1e-16_ohm_m2": 20.6}, "structure": {"cell": {"a": 12.921, "b": 6.618, "c": 4.222, "beta": 104.07}, "sites": [["Mg", "2a", 0, 0, 0], ["Pt", "4h", 0, 0.2701, 0.5], ["Pt", "8j", 0.1705, 0.2643, 0.1758], ["Al", "2b", 0, 0.5, 0], ["Al", "4i", 0.16, 0, 0.6543], ["Al", "4i", 0.328, 0, 0.322]], "relaxed_in": "r²SCAN", "starting_structure": "a calculated one from the Alexandria database"}, "ground_state": {"method": "r²SCAN", "program": "dft", "energy_above_hull_meV_per_atom": 78, "magnetic_order": "none"}, "notes_on_the_results": {"notes": ["The plasma frequency is 7.54 eV along b, 6.74 at 27° from the normal to the ab plane and 5.07 at 11° from [10−1], with a root mean square of 6.54. On their own k-mesh, these sums have 0.26 states per eV and atom at the Fermi level.", "The resistivity times λ is 9.09 × 10⁻¹⁶ Ω m² along b, 10.9 at 27° from the normal to the ab plane and 20.6 at 11° from [10−1], with a harmonic mean of 12.0."]}, "run_times": {"this_property": ["r²SCAN single point with band energies, 17 runs (12 atoms, 252 k-points): from 9 s (bands at 138 k-points) to 30 s (bands at 959 k-points) on 16 vCPUs (AMD EPYC), summing to 6.3 min.", "BoltzTraP2, band interpolation and Boltzmann transport, 4 runs (12 atoms, 8 bands): from 16 s (138 irreducible k-points) to 52 s (2,414 irreducible k-points) on 4 vCPUs (AMD EPYC), summing to 1.8 min.", "BoltzTraP2, band interpolation and Boltzmann transport (12 atoms, 8 bands, 6,712 irreducible k-points): 2.1 min on 32 vCPUs (Intel Xeon).", "Together these used 2.9 vCPU-hours."]}}